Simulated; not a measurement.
{"formula": "Mn3Co", "space_group": "P-1", "property": "Bader charges", "method": {"name": "r²SCAN, with Bader's analysis of the density", "program": "our DFT code", "known_error": "In our tests on over 100 crystals, our DFT code's and VASP's mean charges of an element differed by 0.01 e in the median, and by about 0.3 e at most, in perchlorates, where our DFT code's match a calculation with all the electrons."}, "notes": ["Sites are numbered by element in the order of the structure's list, and are given only where an element's atoms differ by 0.05 e or more.", "A Bader charge is not an oxidation state: in a salt it's usually smaller, and in an alloy it also counts how the atoms share the space.", "Our own script averages the atoms' charges, and gives any maximum of the density on a bond between two like atoms of a non-metal or metalloid to those atoms.", "Electrons between the atoms, as in an electride, count as an atom's unless the density has a maximum there.", "The remaining notes are on the crystal's structure and ground state.", "r²SCAN puts the magnetic metals Cr, Fe and Co too low in energy beside many of their compounds, so one that has been made can seem unstable, most of all where that element is among its competing phases.", "r²SCAN can give a metal moments that are too large, or that the real one lacks, and can choose the wrong order.", "r²SCAN's large moments on Mn made several metals' volumes over 5% too large in our tests."], "caution": "The crystal's structure or ground state is in some doubt; see the notes after the results.", "values": {"mean_charges_e": {"Mn": 0.17, "Co": -0.51}, "charges_of_unlike_sites_e": {"Mn1": 0.07, "Mn2": 0.25, "Mn3": 0.25, "Mn4": 0.2, "Mn5": 0.1, "Mn6": 0.19, "Co1": -0.56, "Co2": -0.48}, "mean_basin_volumes_Å3": {"Mn": 12.7, "Co": 13.9}}, "structure": {"cell": {"a": 5.133, "b": 5.135, "c": 6.533, "alpha": 100.81, "beta": 93.08, "gamma": 111.86}, "sites": [["Mn", "1a", 0, 0, 0], ["Mn", "1c", 0, 0.5, 0], ["Mn", "1d", 0.5, 0, 0], ["Mn", "2i", 0.1632, 0.1756, 0.6665], ["Mn", "2i", 0.3392, 0.8253, 0.3345], ["Mn", "2i", 0.3423, 0.332, 0.33], ["Co", "1e", 0.5, 0.5, 0], ["Co", "2i", 0.1626, 0.6703, 0.6675]], "relaxed_in": "r²SCAN", "starting_structure": "a calculated one from the Open Quantum Materials Database"}, "ground_state": {"method": "r²SCAN", "program": "our DFT code", "energy_above_hull_meV_per_atom": 96, "magnetic_order": "antiferromagnetic"}, "notes_on_the_results": {"notes": ["The remaining notes are on the crystal's structure and ground state.", "The crystal's relaxation moved far from the starting structure.", "The crystal's relaxation began in space group P1 with 12 atoms in the primitive cell, and ended within 0.03 Å of the higher symmetry of space group P-1.", "Another structure of this formula, one from the Materials Project in space group Cmcm, lies 32 meV per atom below the crystal."]}, "run_times": {"this_property": ["Our DFT code, r²SCAN single point with Bader charges (24 atoms, 320 k-points, spin-polarised): 3.6 min on 16 vCPUs (AMD EPYC)."]}}